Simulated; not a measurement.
{"formula": "Al2GeO", "space_group": "I-42d", "property": "vacancy", "of": {"defect": "Ge vacancy", "charge": 0}, "method": {"name": "r²SCAN supercell, relaxed in a fixed cell", "program": "dft", "known_error": "In 25 pure metals the vacancy's energy was 0.3 eV from the measured one on average and up to 1.1 eV off; no alloy or metallic compound was checked, and of magnetic compounds only two oxides, whose O vacancies were 0.3 and 0.9 eV too high."}, "caution": "The crystal's structure or ground state is in some doubt; see the notes after the results.", "values": {"formation_energy_with_its_atom_put_in_its_element_eV": null, "element_as": null, "change_of_net_moment_muB": null}, "structure": {"cell": {"a": 4.888, "c": 10.532}, "sites": [["Al", "8d", 0.3388, 0.25, 0.125], ["Ge", "4a", 0, 0, 0], ["O", "4b", 0, 0, 0.5]], "relaxed_in": "r²SCAN", "starting_structure": "a guess, made by putting other elements into a known structure and scaling its cell"}, "ground_state": {"method": "r²SCAN", "program": "dft", "energy_above_hull_meV_per_atom": 376, "magnetic_order": "none"}, "notes_on_the_results": {"notes": ["Its energy isn't settled. Of the 15 atoms over 5.1 Å away, it moves 12 by more than the 0.5 Å that is allowed. The largest such move is Al's 1.07 Å, so the supercell may be too small for it, or the crystal unstable. The crystal itself has a lower form, into which the defect lets it relax. With the atom put back, the supercell of 48 atoms relaxes to 46 meV per atom under the crystal, or 2.21 eV in all. There O has moved furthest, by 1.38 Å, and to within 0.1 Å the space group is P1. In a supercell of 48 atoms that repeats every 9.4 Å, the calculation gave −0.35 eV for the vacancy, against Ge (space group Fd-3m). The vacancy is set against the supercell relaxed without it, which lies 2.21 eV under the undistorted crystal. A lone vacancy's energy in this crystal may be very different, so nothing here counts as a value. A learned potential (PET-OMat) gave DFT its first guess.", "The remaining notes are on the crystal's structure and ground state.", "The crystal's relaxation moved far from the starting structure.", "The ground state's bands, in r²SCAN, touch or overlap only slightly, and that functional can close a real gap."]}, "run_times": {"this_property": ["The learned potential PET-OMat, relaxations of a supercell with a vacancy (47 atoms, 1 defect position): 74 s on 16 vCPUs (Intel Xeon).", "r²SCAN relaxation in a fixed cell, 3 runs (3×3×3 k-mesh): from 1.9 min (48 atoms, 12 steps) to 4.0 min (47 atoms, 29 steps) on 16 vCPUs (Intel Xeon), summing to 8.1 min.", "r²SCAN single point, 4 runs: from 43 s (8 atoms, 1,260 k-points) to 4.8 min (47 atoms, 210 k-points) on 16 vCPUs (Intel Xeon), summing to 10 min.", "r²SCAN single point (8 atoms, 162 k-points): 23 s on 4 vCPUs (Intel Xeon).", "Together these used 5.3 vCPU-hours.", "Its runs, timed or not, include those on the perfect crystal, but not any shared ones behind its element's energy."]}}